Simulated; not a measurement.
{"series": "Capture at the levels of Tc_Mg in rock-salt MgO", "what_changes": "the charge", "about": "These values are gathered from the members' own records, and the series may have further members that aren't given here. A pair of members is compared in the methods that have both. The methods disagree on it if two put it in opposite orders, each by more than any stated margin, and it's otherwise too close to tell if one is within that margin. Signs are counted likewise. A percentage is null where the mean size is within the margin. Agreement between methods doesn't show that they're right.", "quantities": [{"quantity": "the level above the valence band, in eV", "methods_and_checks": ["DFT, in supercells of 120 to 224 sites, with the screened hybrid HSE06, r²SCAN with 1/ε∞ of exact exchange (DD-r²SCAN), the middle-range hybrid HISS and plain r²SCAN. Each has its own band edges and its own curves, along the line between the two charges' minima. A small v is a vacancy. HSE06's levels passed their lab check, missing 55 measured ones, mostly in Si, Ge and GaN, by 0.13 eV on average (10% of the gap), while HISS's and r²SCAN's failed it. HSE06's differences within a host missed by 0.14 eV, nearly their own mean size, its only three in oxides were about 0.4 eV too shallow, and no gate oxide or silicon nitride was checked."], "members": [{"member": "(+3/+2)", "note": "Its own record has further notes. It's outside the gap in r²SCAN.", "HSE06": 0.16, "DD-r²SCAN": 0.79, "HISS": 0.4, "r²SCAN": -0.38}, {"member": "(+2/+1)", "note": "Its own record has further notes.", "HSE06": 2.93, "DD-r²SCAN": 4.0, "HISS": 3.39}, {"member": "(+1/0)", "note": "Its own record has further notes.", "HSE06": 4.1, "DD-r²SCAN": 5.23, "HISS": 4.7, "r²SCAN": 3.42}, {"member": "(0/-1)", "note": "Its own record has further notes.", "HSE06": 5.22, "DD-r²SCAN": 6.44, "HISS": 5.97, "r²SCAN": 4.49}]}, {"quantity": "the mean of the two charges' relaxation energies, in eV", "methods_and_checks": ["DFT, in supercells of 120 to 224 sites, with the screened hybrid HSE06, r²SCAN with 1/ε∞ of exact exchange (DD-r²SCAN), the middle-range hybrid HISS and plain r²SCAN. Each has its own band edges and its own curves, along the line between the two charges' minima. A small v is a vacancy. These missed their lab check: 20 in HSE06, mostly in GaN, were too large by 0.17 eV on average (53% of their mean), as an offset and not a factor, though changes within a host were good to 28%."], "members": [{"member": "(+3/+2)", "note": "Its own record has further notes. r²SCAN's rests on an extended curve.", "DD-r²SCAN": 1.21, "HISS": 1.21}, {"member": "(+2/+1)", "note": "Its own record has further notes.", "HSE06": 1.18, "DD-r²SCAN": 1.26, "HISS": 1.26, "r²SCAN": 1.13}, {"member": "(+1/0)", "note": "Its own record has further notes.", "HSE06": 1.2, "DD-r²SCAN": 1.28, "r²SCAN": 1.16}, {"member": "(0/-1)", "note": "Its own record has further notes.", "DD-r²SCAN": 1.25, "HISS": 1.25, "r²SCAN": 1.15}]}, {"quantity": "the classical barrier to capturing an electron, in eV, where the level is in the gap and the curves give one under 2.5", "methods_and_checks": ["DFT, in supercells of 120 to 224 sites, with the screened hybrid HSE06, r²SCAN with 1/ε∞ of exact exchange (DD-r²SCAN), the middle-range hybrid HISS and plain r²SCAN. Each has its own band edges and its own curves, along the line between the two charges' minima. A small v is a vacancy. These missed their lab check: half of 16 in HSE06 were 0.12 to 2.3 eV where the measured activation energy is under 0.09, so a high one doesn't show that the real capture is slow."], "members": [{"member": "(+3/+2)", "note": "Its own record has further notes. HSE06's is over 2.5."}, {"member": "(+2/+1)", "note": "Its own record has further notes. HSE06's, DD-r²SCAN's, HISS's and r²SCAN's rest on an extended curve."}, {"member": "(+1/0)", "note": "Its own record has further notes. HSE06's, DD-r²SCAN's, HISS's and r²SCAN's rest on an extended curve."}, {"member": "(0/-1)", "note": "Its own record has further notes.", "HSE06": 0.0, "HISS": 0.07, "r²SCAN": 0.0}]}, {"quantity": "the classical barrier to capturing a hole, in eV, where the level is in the gap and the curves give one under 2.5", "methods_and_checks": ["DFT, in supercells of 120 to 224 sites, with the screened hybrid HSE06, r²SCAN with 1/ε∞ of exact exchange (DD-r²SCAN), the middle-range hybrid HISS and plain r²SCAN. Each has its own band edges and its own curves, along the line between the two charges' minima. A small v is a vacancy. These missed their lab check: half of 16 in HSE06 were 0.12 to 2.3 eV where the measured activation energy is under 0.09, so a high one doesn't show that the real capture is slow."], "members": [{"member": "(+3/+2)", "note": "Its own record has further notes.", "DD-r²SCAN": 0.03}, {"member": "(+2/+1)", "note": "Its own record has further notes."}, {"member": "(+1/0)", "note": "Its own record has further notes. HSE06's, HISS's and r²SCAN's rest on an extended curve."}, {"member": "(0/-1)", "note": "Its own record has further notes. HSE06's is over 2.5. r²SCAN's rests on an extended curve."}]}]}